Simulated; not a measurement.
{"formula": "Na2Zn2(C2O4)3·2H2O", "space_group": "P2_1/c", "property": "refractive index and optical absorption", "method": {"name": "r²SCAN+rVV10 by independent particles, moved to HSE06's gap, without excitons, local fields, phonons or spin–orbit coupling", "program": "dft", "known_error": "In our tests on 54 crystals with direct gaps over 1.2 eV, it missed the refractive index measured below the gap by 3% on average, while Abbe numbers were about a quarter too high, and absorption near the edge was often only half the measured."}, "notes": ["Local fields, which are strong in a molecule or a molecular ion, would lower the index most along its bonds, and can halve the birefringence, though they hardly changed a carbonate's.", "Coordinates of k are in the reciprocal axes of the conventional cell.", "The remaining notes are on the crystal's structure and ground state.", "The gap in r²SCAN+rVV10 is typically 20 to 30% too narrow, by our tests."], "structure": {"cell": {"a": 5.868, "b": 15.463, "c": 6.774, "beta": 99.73}, "sites": [["Na", "4e", 0.0292, 0.1852, 0.1883], ["Zn", "4e", 0.2339, 0.0993, 0.789], ["H", "4e", 0.3295, 0.0257, 0.1425], ["H", "4e", 0.4551, 0.1185, 0.1523], ["C", "4e", 0.0063, 0.5374, 0.0761], ["C", "4e", 0.2953, 0.6506, 0.7121], ["C", "4e", 0.4471, 0.7332, 0.7444], ["O", "4e", 0.0813, 0.6626, 0.6694], ["O", "4e", 0.0982, 0.1057, 0.4837], ["O", "4e", 0.1187, 0.5251, 0.2486], ["O", "4e", 0.3144, 0.0856, 0.0932], ["O", "4e", 0.343, 0.2241, 0.7708], ["O", "4e", 0.3537, 0.698, 0.2831], ["O", "4e", 0.4016, 0.5797, 0.7308]], "relaxed_in": "r²SCAN+rVV10", "starting_structure": "a calculated one from the Materials Project"}, "values": {"refractive_index_at_long_wavelengths": 1.58, "electronic_permittivity": 2.5, "refractive_index_at_589_nm": 1.6, "refractive_index_at_589_nm_by_polarisation": {"at 9° from c": 1.51, "along b": 1.63, "nearly perpendicular to the bc plane": 1.65}, "birefringence_at_long_wavelengths": 0.131, "birefringence_at_589_nm": 0.138, "abbe_number": 53, "onset_of_direct_absorption_at_1_per_μm_eV": 5.43, "onset_above_band_gap_eV": 0.15, "onset_of_direct_absorption_at_10_per_μm_eV": 6.72, "direct_absorption_at_589_nm_per_μm": 0, "efficiency_of_an_ideal_solar_cell_0.5_μm_thick_by_direct_absorption_percent": 0.0}, "ground_state": {"method": "r²SCAN+rVV10", "program": "dft", "energy_above_hull_meV_per_atom": 71, "magnetic_order": "none"}, "notes_on_the_results": {"notes": ["Every transition is moved up by 1.48 eV, which makes the least direct gap 5.29 eV, as in HSE06. That is also its band gap.", "The transition across r²SCAN+rVV10's least direct gap, at a point near k = (0.06, 0, 0.28), is weak: its Kane energy 2|p|²/m is 0.02 eV, as a mean over polarisations. That is summed over the 2 transitions within about 0.03 eV of the lowest. The first transition at that point whose mean Kane energy is 1 eV or more lies 1.58 eV higher.", "Some polarisation reaches 1 per μm at 5.30 eV, and at 5.52 eV all of them do, a spread of 0.22 eV. The first polarisation lies at 27° from a and the last along b, 90° apart. In between, the strongest absorption falls back to 1.1 per μm, at 5.40 eV.", "Up to 12 eV, the mean ε₂, smoothed by 0.1 eV, has peaks of 3.0 at 7.0 eV, 0.59 at 8.0 eV and 2.9 at 10.1 eV.", "The onsets share the error of HSE06's gap. In our tests on crystals other than halides to which it gave 4 to 6 eV, HSE06 missed 14 measured band gaps by 0.4 eV on average, nearly always too narrow, and 28 edges of absorption by as much, either way."]}, "run_times": {"this_property": ["HSE06 single point with band energies (56 atoms, 10 k-points, bands at 8 k-points): 36 s on 16 vCPUs (AMD EPYC).", "r²SCAN+rVV10 single point with independent-particle optics (56 atoms, 30 k-points, 296 bands, k·p interpolation between the k-points): 55 s on 16 vCPUs (AMD EPYC).", "r²SCAN+rVV10 single point with independent-particle optics (56 atoms, 30 k-points, 1 k-point for the optics, 87 empty bands): 38 s on 16 vCPUs (AMD EPYC).", "Together these used 34 vCPU-minutes."]}}